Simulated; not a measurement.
{"formula": "SrYPt2As2", "space_group": "P6_3/mmc", "property": "relaxed structure and formation energy", "method": {"name": "r²SCAN", "program": "our DFT code", "known_error": "On compounds other than oxides and halides in our tests, it missed measured formation enthalpies by 0.06 eV per atom and volumes by 1.6% on average. Its competing phases and elements may have used any of our builds. Put on one zero, their energies agreed within 0.13 meV per atom in nine of ten, but about one magnetic run in fifty ended in another state."}, "notes": ["A learned potential took the relaxation's first steps, and DFT finished it. No distortion of lower symmetry was looked for, except any that an order of spins or orbitals brings, so the crystal may be unstable against one.", "The values with spin–orbit coupling rest on a further run, with no atom moved. All the others leave it out. In our tests on six compounds, our DFT code and VASP differed by 0.01 eV per atom on average in the coupling's effect on the formation energy.", "The hull is built from a list of measured and predicted phases of these elements, in the same method. Most of those were relaxed by a learned potential and then loosely by DFT, which in a few left the potential's cell as it was.", "In our tests the cohesive energies of 22 transition metals missed by 0.4 eV per atom on average, and a compound carries its elements' errors in proportion.", "The states at the Fermi level are averaged over about 0.1 eV."], "structure": {"cell": {"a": 4.267, "c": 16.742}, "sites": [["Sr", "2b", 0, 0, 0.25], ["Y", "2a", 0, 0, 0], ["Pt", "4f", "1/3", "2/3", 0.1111], ["As", "4f", "1/3", "2/3", 0.6194]], "relaxed_in": "r²SCAN", "before_relaxation": {"source": "a calculated one, made by putting other elements into a structure from the Materials Project or the Crystallography Open Database and relaxing it with the learned potential PET-OMat", "space_group": "P6_3/mmc", "cell": {"a": 4.296, "c": 16.841}, "sites": [["Sr", "2b", 0, 0, 0.25], ["Y", "2a", 0, 0, 0], ["Pt", "4f", "1/3", "2/3", 0.1108], ["As", "4f", "1/3", "2/3", 0.6199]]}}, "values": {"formation_energy_eV_per_atom": -1.281, "energy_above_hull_meV_per_atom": 0, "cohesive_energy_eV_per_atom": 5.12, "band_gap_eV": 0.0, "states_at_fermi_level_per_eV_per_atom": 0.3, "unenhanced_sommerfeld_coefficient_mJ_per_K2_per_mol_of_atoms": 0.71, "density_g_per_cm3": 9.01, "volume_Å3_per_atom": 22.0, "magnetic_order": "none", "formation_energy_with_spin_orbit_eV_per_atom": -1.263, "band_gap_with_spin_orbit_eV": 0.0, "states_at_fermi_level_with_spin_orbit_per_eV_per_atom": 0.33, "dimensions_of_bonding": 3, "is_polar": false, "nearest_neighbours_Å": {"Pt–As": 2.47, "Y–Pt": 3.09, "Sr–As": 3.29}, "neighbours": {"Sr": "6 As at 3.29 Å [SrAs₆ trigonal prism]", "Y": "6 Pt at 3.09 Å and 6 As at 3.17 Å [YAs₆ octahedron, angles 85 to 95°]", "Pt": "3 As at 2.47 Å and 3 Y at 3.09 Å [PtAs₃ trigonal plane]", "As": "3 Pt at 2.47 Å, 3 Y at 3.17 Å and 3 Sr at 3.29 Å"}, "shortest_distances_of_other_pairs_Å": {"Sr–Pt": 3.39}, "lowest_mixture_of_other_formulas": [{"formula": "SrPtAs", "space_group": "I4_1md", "share_of_atoms": 0.5, "formation_energy_eV_per_atom": -1.164, "structure_is_from": "Alexandria"}, {"formula": "YPtAs", "space_group": "P6_3/mmc", "share_of_atoms": 0.5, "formation_energy_eV_per_atom": -1.38, "structure_is_from": "the Materials Project"}], "energy_above_that_mixture_meV_per_atom": -9}, "notes_on_the_results": {"notes": ["Through its 6 As, Sr shares faces with 2 Y, edges with 6 Sr and 6 Pt, and corners with 12 Y and 6 Pt. Through its 6 As, Y shares faces with 2 Sr, edges with 6 Y and 6 Pt, and corners with 12 Sr and 6 Pt. Through its 3 As, Pt shares edges with 3 Sr and 3 Y, and corners with 3 Sr, 3 Y and 6 Pt (Pt–As–Pt 120°).", "The formation energy is relative to fcc Sr (ferromagnetic in r²SCAN, unlike the real metal; the moments lower that metal by about 8 meV per Sr atom), hcp Y (ferromagnetic in r²SCAN, unlike the real metal; the moments lower that metal by about 40 meV per Y atom), fcc Pt and black As (not its usual form).", "Another structure of this formula, one from our own calculations in space group P-3m1, lies 5 meV per atom below the crystal, which counts as a tie, and has nearly the same volume.", "No lower state came from starting with parallel spins."]}, "run_times": {"relaxation_and_ground_state": ["Our DFT code, r²SCAN single point, 5 runs (12 atoms): from 12 s (192 k-points, light settings) to 23 s (432 k-points) on 4 vCPUs, summing to 91 s.", "Our DFT code, r²SCAN relaxation, 2 runs (12 atoms): 8 s (243 k-points, 5 steps) and 11 s (432 k-points, 4 steps) on 16 vCPUs (AMD EPYC).", "Our DFT code, r²SCAN single point with band energies (12 atoms, 243 k-points, bands at 90 k-points): 11 s on 16 vCPUs (AMD EPYC).", "Our DFT code, r²SCAN single point with density of states (12 atoms, 98 k-points, 784-point k-mesh for the density of states): 19 s on 4 vCPUs (AMD EPYC).", "Our DFT code, r²SCAN+SOC single point with density of states (12 atoms, 98 k-points, 784-point k-mesh for the density of states): 24 s on 16 vCPUs (AMD EPYC).", "Together these used 22 vCPU-minutes."]}}